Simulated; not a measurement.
{"formula": "MgFeP2O7", "space_group": "P-1", "property": "magnetic ground state among collinear orders", "method": {"name": "r²SCAN+U (U = 2.5 eV on Fe)", "program": "dft", "known_error": "On oxides and halides with a U in our tests, it told rightly whether a magnet has a net moment or is an antiferromagnet in 158 of 184, missed measured ordered moments by 0.3 μB on average, and gave an order to 10 of 11 that really have none. Its competing phases and elements may have used any of our builds. Put on one zero, their energies agreed within 0.13 meV per atom in nine of ten, but about one magnetic run in fifty ended in another state."}, "notes": ["The moments are spins alone, and a site's is that within a sphere whose radius is about 0.4 of its atom's shortest bond.", "A label such as O6 counts that element's sites, in the structure's order.", "In our tests on oxides, the gap in r²SCAN with a U missed measured ones by 0.5 eV on average, and was about as often too wide as too narrow."], "caution": "Some of these results are doubtful; see the notes after them.", "structure": {"cell": {"a": 6.145, "b": 6.7, "c": 7.012, "alpha": 77.73, "beta": 64.78, "gamma": 79.95}, "sites": [["Mg", "2i", 0.1946, 0.1619, 0.3814], ["Fe", "2i", 0.4091, 0.3073, 0.6968], ["P", "2i", 0.1426, 0.635, 0.195], ["P", "2i", 0.2661, 0.8195, 0.7435], ["O", "2i", 0.0949, 0.9242, 0.6394], ["O", "2i", 0.0954, 0.7547, 0.9871], ["O", "2i", 0.1123, 0.3299, 0.629], ["O", "2i", 0.2169, 0.4137, 0.167], ["O", "2i", 0.3204, 0.7485, 0.2164], ["O", "2i", 0.4041, 0.6287, 0.6467], ["O", "2i", 0.4455, 0.9607, 0.7274]], "relaxed_in": "r²SCAN+U (U = 2.5 eV on Fe)", "starting_structure": "a calculated one from the Materials Project"}, "values": {"magnetic_order": "antiferromagnetic", "kind_of_order_is_decided_in_this_method": true, "net_moment_μB_per_formula_unit": 0.0, "site_moments_μB": {"Fe": [3.37, -3.37], "O6": [0.05, -0.05]}, "list_of_orders": [{"order": "the ground state's order (spins opposed in none of the Fe–Fe pairs at 3.30 Å, all at 5.14 Å, none at 5.59 Å and none at 5.65 Å)", "energy_meV_per_magnetic_atom": -1.8}, {"order": "spins opposed in none of the Fe–Fe pairs at 3.30 Å, all at 5.14 Å, all at 5.59 Å and all at 5.65 Å", "energy_meV_per_magnetic_atom": -1.8}, {"order": "spins opposed in none of the Fe–Fe pairs at 3.30 Å, none at 5.14 Å, none at 5.59 Å and all at 5.65 Å", "energy_meV_per_magnetic_atom": -1.0}, {"order": "spins opposed in none of the Fe–Fe pairs at 3.30 Å, none at 5.14 Å, all at 5.59 Å and none at 5.65 Å", "energy_meV_per_magnetic_atom": -1.0}, {"order": "parallel spins", "energy_meV_per_magnetic_atom": 0}, {"order": "spins opposed in all of the Fe–Fe pairs at 3.30 Å, none at 5.14 Å, none at 5.59 Å and none at 5.65 Å", "energy_meV_per_magnetic_atom": 0.3}]}, "ground_state": {"method": "r²SCAN+U", "program": "dft", "energy_above_hull_meV_per_atom": 31}, "notes_on_the_results": {"notes": ["By their coarse meshes of k-points, the list's energies can be several meV off.", "The crystal lies 31 meV per atom above another structure of this formula, one from the Materials Project in space group P-1 too but with its atoms arranged differently.", "Spins are parallel out to 3.30 Å, and opposed in all of the Fe–Fe pairs at 5.14 Å and in none at 5.59 Å. The spins form alternating (−1 1 1) layers, 3.1 Å apart.", "This is the lowest state found from 17 collinear starts. The list's distances and energies, per Fe, are from rougher runs with fewer k-points, on the structure relaxed from parallel spins. With the full k-points, and relaxed only where that promised a gain, this state lies 1.8 meV per Fe below parallel spins. Relaxing this order promised next to no gain, so its structure is the one to which the parallel start relaxed. The list leaves out further states, from −0.9 up.", "The electrons with a U may settle in several states, and this is the lowest that a search found in this cell."]}}